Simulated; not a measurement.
{"material": "amorphous SiO₂/largely crystalline HfO₂ with an oxide layer of 50% Cs and 50% Te", "family": "dipole layers between amorphous silica and largely crystalline hafnia", "design": {"dopant": "Te", "codopant": "Cs", "share": 50}, "added_cations_1e14_per_cm2": {"Cs": 3.63, "Te": 3.63}, "method": "Learned potentials made this structure. NEP89 quenched the two films, and PET-MAD relaxed them, and then, with every mass set to 25 u, melted the middle of the stack at 5000 K, held it at 3200 K for 4.5 ps, cooled it to 1400 K in 9 ps and then to 100 K, and relaxed it. r²SCAN at 500 eV (PAW, Γ point, dipole correction) then relaxed it for up to 12 steps, towards 0.12 eV/Å. Atoms tagged 0 stayed where the potentials put them, and those tagged 2 moved as one body. The undoped stacks' and crystalline oxides' values were calculated beforehand in the DFT code, with the same PAW files. A threshold shift is the vacuum step of a blank, which is the same stack with a layer of HfO₂, less this stack's.", "check_against_measurements": "This method missed its check: for six elements, differences between mean shifts were 0.32 V off, where 0.25 was allowed and predicting no change gives 0.44. That supports a large change's direction, and not its size. The other quantities are unchecked. No measured shift was compared for Cs. No measured shift was compared for Te.", "limits": "There is no silicon channel, gate metal or fixed charge, and the layer was put at the interface by hand. The potentials have no explicit long-range electrostatics. PET-MAD's energies favour large dipoles more than r²SCAN's do, so it probably exaggerates differences between layers. The slab's free faces can set its gap. The melt's height is fixed by an assumed volume for each oxide, which the added thickness mostly repeats.", "note": "This is one small glass. Its step scatters from glass to glass by 0.6 to 1.2 V, depending on the layer, so only the mean of many is a prediction. A state's shares are as the DFT code divides it among the atoms, and another division would give other shares.", "zero_of_the_shifts": "The blank only adds HfO₂ to HfO₂, which should shift nothing, yet its vacuum step lies 0.26 ± 0.05 V from that of the stack with no layer, for an unknown cause. So the zero of these shifts is unsure by about that much, and those from the blank were mostly more negative than the measured ones.", "threshold_shift_of_all_cells_V": {"mean": -1.445, "standard_error": 0.093, "cells": 127, "mean_from_the_stack_with_no_layer": -1.183}, "r2SCAN": {"vacuum_step_hafnia_less_silica_eV": -0.044, "slab_gap_eV": 3.555, "highest_filled_state_shares": {"Si": 0.01, "O": 0.77, "Hf": 0.03, "Te": 0.19, "Cs": 0.01}, "lowest_empty_state_shares": {"Si": 0.01, "O": 0.45, "Hf": 0.1, "Te": 0.43, "Cs": 0.01}, "threshold_shift_V": -1.809, "largest_force_left_eV_per_angstrom": 0.483, "dopants": {"Cs": {"effective_coordination_number": 5.62, "oxygen_bond_angstrom": 3.074, "share_of_its_oxygens_on_Si": 0.48, "share_of_its_oxygens_on_Hf": 0.44}, "Te": {"effective_coordination_number": 3.46, "oxygen_bond_angstrom": 1.943, "share_of_its_oxygens_on_Si": 0.2, "share_of_its_oxygens_on_Hf": 0.67}}, "Si_O_Si_bridges": 46, "oxygens_on_one_Si": 4, "O_O_bonds": 0}, "structure_from_the_learned_potentials": {"cell_angstrom": [10.5, 10.5, 30.0], "elements": "Si Si Si O O O O O Si O O O O O O O O O Si O Si O O O Si O O O O O Si O Si O O Si Si O Si Si Si O O O Si O O O Si O O Si O Si Si O O O O O O O O Si O O O Si Si O Si Si Hf O O Hf Hf O Hf O O O O O O Hf O Hf O Hf Hf O O Hf Hf O O O O Hf O O Hf O O O O Hf Hf Hf O Hf O O O O O Hf O O O O O Hf O Hf Hf O Hf O O O Hf O Hf O O O O O Hf O O O Te O Te O O Te Cs Te Cs O O O O Cs O Cs O O", "tags": "101000110010010110110100101010110101100011110110011011010001100101011000122122212221121222221212122211121121112211112121112121221111222221211121111111111111111111", "positions_angstrom": [[5.616, 7.653, 13.185], [5.356, 6.507, 5.823], [5.501, 1.584, 9.189], [4.18, 5.397, 5.662], [1.628, 4.806, 5.59], [1.114, 8.47, 7.757], [4.909, 2.521, 10.352], [4.861, 4.009, 12.496], [8.049, 5.33, 6.035], [6.78, 2.412, 8.488], [10.417, 5.41, 11.714], [6.089, 2.103, 5.971], [2.906, 4.525, 7.886], [3.32, 1.912, 12.371], [0.042, 10.028, 5.958], [8.919, 3.307, 11.703], [4.626, 6.654, 12.345], [6.75, 5.894, 5.229], [2.988, 5.583, 9.096], [5.057, 8.781, 19.885], [1.043, 8.726, 6.165], [5.54, 8.063, 9.714], [2.514, 9.02, 5.605], [9.442, 9.755, 8.291], [0.417, 1.817, 9.477], [4.476, 9.098, 7.509], [3.451, 9.215, 10.669], [7.927, 3.803, 6.543], [1.771, 10.262, 12.318], [8.487, 1.21, 6.74], [9.732, 4.295, 10.71], [1.834, 1.403, 10.184], [0.017, 8.71, 8.915], [8.784, 0.96, 13.064], [3.513, 2.834, 5.949], [1.942, 1.318, 11.816], [9.551, 1.825, 11.963], [0.571, 7.324, 5.504], [4.574, 1.642, 6.322], [4.758, 7.742, 8.343], [4.855, 2.449, 11.989], [9.738, 1.152, 10.457], [5.694, 0.132, 9.96], [5.596, 9.033, 12.201], [0.358, 5.767, 5.943], [0.254, 3.411, 9.78], [0.811, 9.252, 10.181], [5.62, 6.753, 7.405], [9.351, 6.058, 8.469], [1.611, 5.848, 9.915], [8.825, 5.048, 9.614], [4.083, 9.208, 5.928], [4.085, 5.18, 10.219], [1.399, 6.028, 11.51], [9.804, 0.37, 7.162], [9.674, 7.404, 9.313], [4.896, 7.964, 5.204], [0.142, 5.61, 7.564], [4.504, 1.344, 7.927], [6.003, 1.602, 12.628], [2.499, 5.163, 12.315], [0.369, 1.413, 7.867], [4.37, 0.25, 5.504], [4.08, 5.25, 11.849], [9.456, 5.36, 5.208], [1.582, 7.594, 11.951], [3.315, 7.041, 8.509], [1.977, 9.035, 11.281], [5.09, 9.299, 10.684], [8.207, 6.273, 7.355], [3.06, 4.377, 6.263], [7.349, 2.369, 6.951], [6.539, 7.749, 18.932], [9.931, 5.3, 24.74], [6.435, 8.107, 24.795], [8.29, 0.161, 20.579], [1.185, 9.258, 24.364], [9.933, 0.05, 24.741], [8.182, 4.007, 24.369], [9.662, 1.614, 17.345], [1.183, 7.788, 22.974], [1.182, 5.264, 22.782], [2.932, 5.3, 24.736], [0.627, 2.064, 12.46], [4.231, 1.144, 18.996], [2.933, 1.424, 23.266], [1.174, 1.594, 19.161], [8.185, 9.257, 24.369], [6.43, 2.857, 24.796], [6.432, 1.421, 23.271], [1.182, 4.008, 24.364], [8.181, 2.536, 22.982], [6.507, 6.45, 21.03], [2.934, 6.674, 23.266], [8.285, 5.321, 20.596], [4.691, 0.013, 22.783], [9.99, 9.808, 19.532], [2.934, 8.11, 24.791], [4.688, 5.264, 22.784], [4.683, 4.008, 24.366], [3.039, 6.518, 21.102], [3.366, 8.176, 17.443], [1.032, 0.168, 20.514], [8.184, 7.787, 22.98], [5.963, 7.967, 17.051], [10.016, 4.771, 17.369], [8.182, 5.261, 22.786], [3.19, 7.713, 19.417], [10.202, 6.642, 17.9], [2.931, 2.648, 19.559], [4.686, 7.788, 22.978], [9.931, 1.422, 23.269], [2.614, 9.386, 20.319], [1.305, 6.763, 19.17], [4.776, 6.413, 19.065], [9.389, 8.13, 16.868], [8.182, 0.012, 22.786], [9.181, 10.149, 17.457], [6.432, 5.298, 24.743], [4.609, 3.795, 19.047], [7.148, 2.455, 15.123], [7.552, 9.563, 18.941], [1.181, 0.013, 22.782], [10.051, 3.12, 18.572], [9.936, 8.109, 24.792], [4.507, 0.054, 20.584], [4.687, 9.258, 24.367], [1.181, 2.537, 22.975], [1.194, 5.213, 20.624], [2.944, 4.034, 21.021], [6.365, 0.872, 21.044], [9.953, 6.4, 21.196], [6.434, 6.671, 23.27], [4.684, 2.538, 22.977], [9.932, 6.673, 23.268], [6.434, 0.048, 24.745], [2.934, 0.05, 24.735], [2.645, 9.181, 15.132], [2.931, 2.86, 24.79], [0.676, 9.949, 16.82], [4.745, 5.118, 20.639], [2.886, 1.303, 21.178], [9.933, 2.859, 24.793], [9.938, 1.13, 21.287], [6.612, 2.778, 19.164], [8.336, 1.853, 19.555], [0.843, 8.597, 15.512], [1.529, 4.024, 18.875], [7.851, 4.147, 18.666], [4.484, 8.981, 16.148], [3.69, 5.286, 16.428], [7.145, 0.831, 14.339], [1.232, 1.907, 15.395], [8.241, 10.414, 15.708], [6.518, 3.824, 20.802], [8.346, 6.691, 19.015], [9.945, 4.045, 20.427], [8.822, 8.59, 12.032], [7.06, 7.133, 13.405], [7.846, 5.204, 15.292], [1.16, 6.941, 16.363], [4.789, 7.83, 14.622]]}, "structure_after_r2SCAN": {"cell_angstrom": [10.5, 10.5, 30.0], "elements": "Si Si Si O O O O O Si O O O O O O O O O Si O Si O O O Si O O O O O Si O Si O O Si Si O Si Si Si O O O Si O O O Si O O Si O Si Si O O O O O O O O Si O O O Si Si O Si Si Hf O O Hf Hf O Hf O O O O O O Hf O Hf O Hf Hf O O Hf Hf O O O O Hf O O Hf O O O O Hf Hf Hf O Hf O O O O O Hf O O O O O Hf O Hf Hf O Hf O O O Hf O Hf O O O O O Hf O O O Te O Te O O Te Cs Te Cs O O O O Cs O Cs O O", "tags": "101000110010010110110100101010110101100011110110011011010001100101011000122122212221121222221212122211121121112211112121112121221111222221211121111111111111111111", "positions_angstrom": [[5.802, 7.596, 13.035], [5.356, 6.507, 5.823], [5.515, 1.576, 9.179], [4.18, 5.397, 5.662], [1.628, 4.806, 5.59], [1.114, 8.47, 7.757], [4.903, 2.494, 10.337], [4.907, 3.997, 12.46], [8.049, 5.33, 6.035], [6.78, 2.412, 8.488], [10.469, 5.441, 11.715], [6.089, 2.103, 5.971], [2.906, 4.525, 7.886], [3.315, 1.951, 12.348], [0.042, 10.028, 5.958], [8.954, 3.362, 11.703], [4.686, 6.656, 12.288], [6.75, 5.894, 5.229], [3.007, 5.577, 9.094], [5.505, 9.101, 19.509], [1.043, 8.726, 6.165], [5.572, 8.051, 9.682], [2.514, 9.02, 5.605], [9.442, 9.755, 8.291], [0.43, 1.847, 9.471], [4.476, 9.098, 7.509], [3.536, 9.258, 10.67], [7.927, 3.803, 6.543], [1.784, 10.284, 12.257], [8.487, 1.21, 6.74], [9.771, 4.334, 10.706], [1.849, 1.438, 10.166], [0.017, 8.71, 8.915], [8.751, 1.053, 13.03], [3.513, 2.834, 5.949], [1.943, 1.348, 11.802], [9.58, 1.878, 11.96], [0.571, 7.324, 5.504], [4.574, 1.642, 6.322], [4.758, 7.742, 8.343], [4.861, 2.433, 11.972], [9.752, 1.196, 10.451], [5.774, 0.125, 9.903], [5.793, 8.998, 12.107], [0.358, 5.767, 5.943], [0.275, 3.445, 9.762], [0.858, 9.247, 10.153], [5.62, 6.753, 7.405], [9.351, 6.058, 8.469], [1.635, 5.838, 9.907], [8.835, 5.054, 9.614], [4.083, 9.208, 5.928], [4.126, 5.165, 10.184], [1.46, 6.043, 11.503], [9.804, 0.37, 7.162], [9.679, 7.404, 9.31], [4.896, 7.964, 5.204], [0.142, 5.61, 7.564], [4.504, 1.344, 7.927], [5.952, 1.525, 12.614], [2.563, 5.172, 12.293], [0.369, 1.413, 7.867], [4.37, 0.25, 5.504], [4.141, 5.245, 11.814], [9.456, 5.36, 5.208], [1.674, 7.611, 11.916], [3.315, 7.041, 8.509], [2.046, 9.057, 11.241], [5.182, 9.305, 10.652], [8.207, 6.273, 7.355], [3.06, 4.377, 6.263], [7.349, 2.369, 6.951], [7.017, 8.054, 18.584], [10.445, 5.682, 24.287], [6.948, 8.489, 24.343], [8.805, 0.468, 20.17], [1.698, 9.64, 23.912], [10.447, 0.432, 24.288], [8.696, 4.39, 23.916], [10.412, 2.178, 16.648], [1.697, 8.17, 22.521], [1.695, 5.646, 22.329], [3.446, 5.682, 24.283], [0.648, 2.096, 12.459], [4.683, 1.434, 18.506], [3.447, 1.806, 22.813], [1.682, 1.965, 18.716], [8.699, 9.639, 23.916], [6.944, 3.24, 24.344], [6.946, 1.803, 22.818], [1.696, 4.39, 23.911], [8.694, 2.919, 22.53], [7.02, 6.793, 20.56], [3.448, 7.056, 22.813], [8.827, 5.65, 20.141], [5.205, 0.396, 22.33], [10.54, 10.156, 19.127], [3.448, 8.492, 24.338], [5.202, 5.646, 22.331], [5.197, 4.39, 23.914], [3.524, 6.854, 20.68], [3.746, 8.51, 17.079], [1.543, 0.569, 20.104], [8.697, 8.169, 22.527], [6.391, 8.373, 16.734], [10.535, 5.27, 16.931], [8.696, 5.643, 22.333], [3.662, 8.075, 19.052], [10.665, 7.131, 17.486], [3.442, 3.008, 19.105], [5.199, 8.171, 22.525], [10.444, 1.804, 22.816], [3.104, 9.765, 19.935], [1.78, 7.133, 18.744], [5.211, 6.722, 18.653], [9.936, 8.725, 16.49], [8.696, 0.394, 22.334], [9.789, 10.792, 17.161], [6.946, 5.68, 24.29], [5.187, 4.075, 18.634], [6.892, 2.618, 15.053], [8.054, 9.757, 18.752], [1.695, 0.395, 22.329], [10.621, 3.561, 18.014], [10.45, 8.492, 24.339], [5.002, 0.405, 20.128], [5.2, 9.64, 23.914], [1.694, 2.919, 22.522], [1.701, 5.579, 20.172], [3.455, 4.383, 20.56], [6.894, 1.323, 20.536], [10.462, 6.759, 20.733], [6.948, 7.054, 22.817], [5.197, 2.921, 22.524], [10.446, 7.055, 22.815], [6.947, 0.43, 24.292], [3.448, 0.433, 24.282], [3.096, 9.549, 14.764], [3.445, 3.242, 24.337], [1.236, 10.437, 16.453], [5.268, 5.447, 20.2], [3.413, 1.69, 20.723], [10.447, 3.242, 24.341], [10.418, 1.54, 20.824], [7.154, 3.052, 18.718], [8.924, 1.896, 18.742], [1.258, 9.067, 15.16], [2.092, 4.402, 18.375], [8.456, 4.351, 18.217], [4.892, 9.254, 15.821], [3.992, 5.587, 16.086], [7.203, 0.979, 14.375], [2.701, 2.075, 15.473], [8.428, 10.941, 15.737], [7.105, 4.152, 20.33], [8.816, 6.977, 18.547], [10.485, 4.392, 19.944], [9.048, 8.668, 12.275], [7.211, 6.955, 13.158], [8.56, 4.915, 14.729], [1.562, 7.364, 15.9], [5.086, 7.902, 14.482]]}, "run_times": ["melt and quench of 2 cells with the learned potential PET-MAD, 64 runs (162 atoms): 2,031 to 5,428 s each on 4 vCPUs (AMD EPYC, Intel Xeon).", "r²SCAN relaxation, 127 runs (162 atoms): 138 to 1,164 s each on 16 vCPUs (AMD EPYC, Intel Xeon).", "HSE06 single point, 4 runs (162 atoms): 661 to 1,314 s each on 16 vCPUs (AMD EPYC, Intel Xeon)."]}